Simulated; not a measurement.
{"formula": "FeSe2", "space_group": "Pnnm", "property": "Seebeck coefficient against doping and temperature", "of": {"carriers": "holes"}, "method": {"name": "Boltzmann equation at a constant relaxation time, on r²SCAN's bands with spin–orbit coupling", "program": "The DFT code and BoltzTraP2 26.3.1", "known_error": "In our tests on 18 doped crystals with gaps under 1 eV in r²SCAN, it missed 76 measured coefficients by 24 μV/K in the median, and nine in ten by under 100."}, "notes": ["BoltzTraP2 interpolated the bands from 420 k-points that symmetry leaves distinct, and misses further points near the edges by about 2 meV.", "Each mass is that of one parabolic band with as many holes and the same conductivity or Seebeck coefficient. Those are of the holes alone, and count the undoped crystal's own among them.", "The values without an axis are for grains of all orientations side by side.", "While one sign of carrier conducts, the coefficient depends on how the relaxation time changes with energy, and not on its length. The second set of values has scattering in proportion to the density of states, which in doped crystals missed measurements by more, nearly always falling short, and sometimes had the wrong sign.", "Doping only moves the Fermi level in the static crystal's bands, which is crude at 10²¹ per cm³. Phonon drag and polarons are left out, and whether the crystal can be so doped or so heated isn't calculated."], "caution": "Some of these results are doubtful; see the notes after them.", "structure": {"cell": {"a": 4.783, "b": 5.759, "c": 3.583}, "sites": [["Fe", "2a", 0, 0, 0], ["Se", "4g", 0.2133, 0.3697, 0]], "relaxed_in": "r²SCAN", "starting_structure": "a measured one from the Crystallography Open Database"}, "values": {"net_doping_per_cm3": [1e+18, 1e+19, 1e+20, 1e+21], "seebeck_coefficient_microvolt_per_K": {"300 K": [525, 330, 155, 80], "600 K": [644, 474, 287, 158], "900 K": [3, 377, 379, 214]}, "seebeck_coefficient_with_scattering_by_density_of_states_microvolt_per_K": {"300 K": [457, 262, 88, -28], "600 K": [555, 366, 176, 23], "900 K": [245, 374, 250, 79]}, "seebeck_coefficient_by_axis_microvolt_per_K": {"a": {"300 K": [527, 332, 157, 63], "600 K": [638, 459, 271, 129], "900 K": [48, 381, 351, 183]}, "b": {"300 K": [538, 343, 170, 92], "600 K": [653, 499, 312, 177], "900 K": [-88, 343, 403, 234]}, "c": {"300 K": [513, 317, 141, 100], "600 K": [647, 475, 292, 183], "900 K": [46, 408, 397, 235]}}, "conductivity_over_relaxation_time_1e18_per_ohm_m_s": {"300 K": [0.033, 0.33, 3.0, 17], "600 K": [0.023, 0.22, 2.1, 15], "900 K": [0.14, 0.21, 1.5, 13]}, "conductivity_over_relaxation_time_by_axis_1e18_per_ohm_m_s": {"a": {"300 K": [0.049, 0.48, 4.4, 25], "600 K": [0.033, 0.32, 3.0, 20], "900 K": [0.17, 0.26, 1.9, 15]}, "b": {"300 K": [0.021, 0.21, 2.0, 15], "600 K": [0.017, 0.16, 1.6, 13], "900 K": [0.14, 0.18, 1.3, 11]}, "c": {"300 K": [0.03, 0.29, 2.5, 12], "600 K": [0.019, 0.18, 1.7, 13], "900 K": [0.12, 0.18, 1.3, 11]}}, "undoped_seebeck_coefficient_microvolt_per_K": {"600 K": 81, "900 K": -63}, "undoped_seebeck_coefficient_with_scattering_by_density_of_states_microvolt_per_K": {"600 K": 429, "900 K": 207}, "undoped_seebeck_coefficient_by_axis_microvolt_per_K": {"a": {"600 K": 219, "900 K": -16}, "b": {"600 K": -126, "900 K": -154}, "c": {"600 K": 106, "900 K": -21}}, "undoped_conductivity_over_relaxation_time_1e18_per_ohm_m_s": {"600 K": 0.0055, "900 K": 0.14}, "undoped_conductivity_over_relaxation_time_by_axis_1e18_per_ohm_m_s": {"a": {"600 K": 0.0069, "900 K": 0.17}, "b": {"600 K": 0.0051, "900 K": 0.14}, "c": {"600 K": 0.0045, "900 K": 0.12}}, "undoped_carriers_of_each_sign_per_cm3": {"600 K": 1.4e+17, "900 K": 4.4e+18}, "fermi_level_below_the_valence_band_top_eV": {"300 K": [-0.09, -0.03, 0.04, 0.18], "600 K": [-0.26, -0.14, -0.02, 0.13], "900 K": [-0.36, -0.29, -0.12, 0.08]}, "conductivity_mass_in_electron_masses": {"300 K": [0.85, 0.86, 0.95, 1.6], "600 K": [1.3, 1.3, 1.4, 1.9], "900 K": [1.8, 1.8, 1.9, 2.2]}, "seebeck_mass_in_electron_masses": {"300 K": [1.3, 1.3, 1.4, 2.8], "600 K": [2.0, 2.0, 2.1, 3.3], "900 K": [2.9, 2.9, 3.0, 3.6]}, "highest_power_factor_over_relaxation_time_1e10_W_per_m_K2_s": {"300 K": 11, "600 K": 37, "900 K": 58}, "doping_at_that_power_factor_per_cm3": {"300 K": 1e+21, "600 K": 1e+21, "900 K": 1e+21}, "seebeck_coefficient_at_that_power_factor_microvolt_per_K": {"300 K": 80, "600 K": 158, "900 K": 214}, "with_a_coefficient_of_at_least_100_microvolt_per_K": {"highest_power_factor_over_relaxation_time_1e10_W_per_m_K2_s": {"300 K": 7.5}, "doping_at_that_power_factor_per_cm3": {"300 K": 3e+20}, "seebeck_coefficient_at_that_power_factor_microvolt_per_K": {"300 K": 101}}, "gap_of_these_bands_eV": 0.77}, "ground_state": {"method": "r²SCAN", "program": "dft", "energy_above_hull_meV_per_atom": 21, "magnetic_order": "none"}, "notes_on_the_results": {"notes": ["The undoped crystal's own electrons and holes change the coefficient by 10 μV/K or more up to 10¹⁸ per cm³ at 600 K and up to 10¹⁹ at 900 K, and the second set's often at heavier doping and lower temperature too. Those values hang on the gap, and on giving electrons and holes the same relaxation time. r²SCAN usually makes a gap too narrow.", "The bands have a gap of 0.77 eV, against a gap of 0.79 eV without spin–orbit coupling.", "Within 0.3 eV of their top, the valence bands have maxima at a point near k = (0.37, 0, 0) (2 valleys). Here k is in the reciprocal axes of the conventional cell. Valleys with a barrier of under 15 meV between them count as one.", "The undoped values hang on the gap, and the coefficient above all on the assumption that electrons and holes have the same relaxation time. At 900 K the two sets disagree even in its sign, so the bands alone don't settle it. At 300 K the gap is too wide for the sums to give them.", "The highest power factor is sought among the dopings of 10¹⁷ to 10²¹ per cm³ that give the coefficient the carriers' own sign, and leave the Fermi level within 0.5 eV of the gap. At 300, 600 and 900 K it is still rising at one of those limits. At 300 K its coefficient is under 100 μV/K in size, so the carriers' own conduction of heat would leave a poor thermoelectric.", "The remaining notes are on the crystal's structure and ground state.", "At its size, the gap in r²SCAN is typically 20 to 40% too narrow, by our tests, and can be under half the real one."]}, "run_times": {"this_property": ["r²SCAN+SOC single point with band energies, 3 runs (6 atoms, 200 k-points): from 11 s (bands at 82 k-points) to 32 s (bands at 297 k-points) on 16 vCPUs (AMD EPYC), summing to 55 s.", "BoltzTraP2, band interpolation and Boltzmann transport (6 atoms, 11 bands, 420 irreducible k-points): 8 s on 4 vCPUs (Intel Xeon).", "BoltzTraP2, band interpolation and search for valleys (6 atoms, 11 bands, 420 irreducible k-points): 4 s on 4 vCPUs (Intel Xeon).", "Together these used 15 vCPU-minutes."]}}